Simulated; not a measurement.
{"formula": "CuC5N2H5I", "space_group": "P-1", "property": "electric field gradients and quadrupole couplings", "method": {"name": "r²SCAN+rVV10", "program": "dft", "known_error": "In our tests on 74 crystals, 83 quadrupole couplings of various elements lay typically 10% from the measured ones, and within 25% four times in five, though small ones can be far off."}, "notes": ["The gradients are for atoms at rest. Vzz is the tensor's principal value of largest size. A coupling is the size of eQVzz/h, for the isotope's tabulated quadrupole moment Q (Stone, IAEA, INDC(NDS)-0833, 2021). A site's number counts its element's sites in the structure's order.", "Spin–orbit coupling is left out, which can move the gradients at and beside I. In our tests it moved some heavy elements' by next to nothing, and Bi's in Bi₂Se₃ by over half.", "Our tests had no ²H, and no ¹⁴N in a molecule. Where water or a CH₃, NH₃ or NH₄ group turns, a measured coupling is an average, and can be far smaller.", "The remaining notes are on the crystal's structure and ground state.", "r²SCAN binds monovalent Cu in halides too weakly against divalent Cu and the metal, by 0.3 to 0.5 eV for each Cu atom in our tests against measurement. So it makes the real CuCl, CuBr and CuI unstable, and halides with less Cu too stable.", "r²SCAN+rVV10 puts Cu's and Ag's filled d levels too high, so such a compound's gap is typically 0.6 to 1.1 eV too narrow, and can close."], "structure": {"cell": {"a": 4.14, "b": 7.679, "c": 10.501, "alpha": 88.56, "beta": 87.9, "gamma": 79.14}, "sites": [["Cu", "2i", 0.1881, 0.3786, 0.0613], ["C", "2i", 0.1332, 0.5621, 0.6574], ["C", "2i", 0.133, 0.2782, 0.3353], ["C", "2i", 0.3871, 0.0118, 0.6752], ["C", "2i", 0.455, 0.0465, 0.4393], ["C", "2i", 0.4823, 0.912, 0.783], ["N", "2i", 0.2139, 0.19, 0.4434], ["N", "2i", 0.2814, 0.2345, 0.2202], ["H", "2i", 0.0286, 0.4452, 0.6376], ["H", "2i", 0.1956, 0.1287, 0.6798], ["H", "2i", 0.2609, 0.5363, 0.7469], ["H", "2i", 0.3054, 0.5787, 0.579], ["H", "2i", 0.3652, 0.9472, 0.8752], ["I", "2i", 0.2355, 0.7144, 0.0854]], "relaxed_in": "r²SCAN+rVV10", "starting_structure": "a measured one from the Crystallography Open Database"}, "values": {"sites": {"Cu": {"Vzz_1e21_V_per_m2": -5.29, "asymmetry": 0.28, "Vzz_axis": "towards a neighbouring N", "isotope": "63Cu", "quadrupole_coupling_size_MHz": 28.1, "highest_NQR_line_MHz": 14.3}, "C1": {"Vzz_1e21_V_per_m2": 0.96, "asymmetry": 0.48}, "C2": {"Vzz_1e21_V_per_m2": 3.03, "asymmetry": 0.78}, "C3": {"Vzz_1e21_V_per_m2": 3.05, "asymmetry": 0.1}, "C4": {"Vzz_1e21_V_per_m2": 3.21, "asymmetry": 0.44}, "C5": {"Vzz_1e21_V_per_m2": 3.81, "asymmetry": 0.73}, "N1": {"Vzz_1e21_V_per_m2": -9.37, "asymmetry": 0.19, "isotope": "14N", "quadrupole_coupling_size_MHz": 4.63, "highest_NQR_line_MHz": 3.69}, "N2": {"Vzz_1e21_V_per_m2": -6.12, "asymmetry": 0.09, "isotope": "14N", "quadrupole_coupling_size_MHz": 3.03, "highest_NQR_line_MHz": 2.34}, "H1": {"Vzz_1e21_V_per_m2": 2.74, "asymmetry": 0.04, "isotope": "2H", "quadrupole_coupling_size_MHz": 0.189, "highest_NQR_line_MHz": 0.144}, "H2": {"Vzz_1e21_V_per_m2": 2.87, "asymmetry": 0.03, "isotope": "2H", "quadrupole_coupling_size_MHz": 0.199, "highest_NQR_line_MHz": 0.151}, "H3": {"Vzz_1e21_V_per_m2": 2.73, "asymmetry": 0.04, "isotope": "2H", "quadrupole_coupling_size_MHz": 0.189, "highest_NQR_line_MHz": 0.143}, "H4": {"Vzz_1e21_V_per_m2": 2.82, "asymmetry": 0.03, "isotope": "2H", "quadrupole_coupling_size_MHz": 0.195, "highest_NQR_line_MHz": 0.148}, "H5": {"Vzz_1e21_V_per_m2": 2.72, "asymmetry": 0.06, "isotope": "2H", "quadrupole_coupling_size_MHz": 0.188, "highest_NQR_line_MHz": 0.144}, "I": {"Vzz_1e21_V_per_m2": 26.8, "asymmetry": 0.39, "isotope": "127I", "quadrupole_coupling_size_MHz": 447, "highest_NQR_line_MHz": 130}}}, "ground_state": {"method": "r²SCAN+rVV10", "program": "dft", "energy_above_hull_meV_per_atom": 195, "magnetic_order": "none"}, "notes_on_the_results": {"notes": ["By Löwdin's projections, Cu's d orbitals hold 9.83 electrons, and dxy + dx²−y² − (dxz + dyz)/2 − dz² is +0.05, with z along the axis of Vzz. These counts move charge from anions to cations, so they compare only between sites with like neighbours, and to about 0.03 electron. A positive imbalance makes Vzz more positive, but uneven p orbitals, which aren't counted, often outweigh it."]}, "run_times": {"this_property": ["r²SCAN+rVV10 single point with electric field gradients (28 atoms, 132 k-points): 19 s on 16 vCPUs (AMD EPYC).", "r²SCAN+rVV10 single point (28 atoms, 132 k-points): 29 s on 16 vCPUs (AMD EPYC).", "Together these used 13 vCPU-minutes."]}}